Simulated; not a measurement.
{"formula": "SrNb2O4", "space_group": "Pbcm", "property": "Seebeck coefficient against doping and temperature", "of": {"carriers": "electrons"}, "method": {"name": "Boltzmann equation at a constant relaxation time, on r²SCAN's bands with spin–orbit coupling", "program": "The DFT code and BoltzTraP2 26.3.1", "known_error": "In our only tests with gaps over 1 eV in r²SCAN, on three oxides and TiCoSb, whose gaps reach 2.2 eV, it fell short of all 14 measured coefficients, typically by a third. Our checks add no k-points between the lines that a note describes, so a value can occasionally be off by several times what they show, above all where many bands cross near an edge, as in a supercell."}, "notes": ["Each mass is that of one parabolic band with as many electrons and the same conductivity or Seebeck coefficient.", "The values without an axis are for grains of all orientations side by side.", "While one sign of carrier conducts, the coefficient depends on how the relaxation time changes with energy, and not on its length. The second set of values has scattering in proportion to the density of states, which in doped crystals missed measurements by more, nearly always falling short, and sometimes had the wrong sign.", "The highest power factor is sought among the dopings of 10¹⁷ to 10²¹ per cm³ that give the coefficient the carriers' own sign, and leave the Fermi level within 0.5 eV of the gap.", "Doping only moves the Fermi level in the static crystal's bands, which is crude at 10²¹ per cm³. Phonon drag and polarons are left out, and whether the crystal can be so doped or so heated isn't calculated.", "The remaining notes are on the crystal's structure and ground state.", "The gap in r²SCAN is typically 20 to 30% too narrow, by our tests."], "values": {"net_doping_per_cm3": [1e+18, 1e+19, 1e+20, 1e+21], "seebeck_coefficient_microvolt_per_K": {"300 K": [-628, -430, -235, -61], "600 K": [-694, -496, -298, -106], "900 K": [-725, -531, -332, -137]}, "seebeck_coefficient_with_scattering_by_density_of_states_microvolt_per_K": {"300 K": [-582, -386, -206, -54], "600 K": [-673, -474, -279, -93], "900 K": [-688, -511, -313, -117]}, "seebeck_coefficient_by_axis_microvolt_per_K": {"a": {"300 K": [-644, -445, -247, -62], "600 K": [-700, -502, -303, -107], "900 K": [-727, -534, -335, -138]}, "b": {"300 K": [-632, -433, -238, -64], "600 K": [-698, -499, -301, -110], "900 K": [-729, -534, -335, -139]}, "c": {"300 K": [-613, -415, -222, -58], "600 K": [-685, -486, -289, -102], "900 K": [-718, -524, -327, -134]}}, "conductivity_over_relaxation_time_1e18_per_ohm_m_s": {"300 K": [0.028, 0.28, 2.8, 26], "600 K": [0.027, 0.27, 2.6, 24], "900 K": [0.025, 0.25, 2.5, 23]}, "conductivity_over_relaxation_time_by_axis_1e18_per_ohm_m_s": {"a": {"300 K": [0.022, 0.22, 2.3, 23], "600 K": [0.022, 0.22, 2.2, 21], "900 K": [0.021, 0.21, 2.1, 20]}, "b": {"300 K": [0.032, 0.32, 3.2, 31], "600 K": [0.031, 0.31, 3.1, 29], "900 K": [0.029, 0.29, 2.9, 27]}, "c": {"300 K": [0.031, 0.31, 3.0, 24], "600 K": [0.026, 0.26, 2.6, 23], "900 K": [0.024, 0.24, 2.3, 21]}}, "undoped_seebeck_coefficient_microvolt_per_K": {"600 K": 142, "900 K": 75}, "undoped_seebeck_coefficient_with_scattering_by_density_of_states_microvolt_per_K": {"600 K": 949, "900 K": 608}, "undoped_seebeck_coefficient_by_axis_microvolt_per_K": {"a": {"600 K": 321, "900 K": 204}, "b": {"600 K": null, "900 K": null}, "c": {"600 K": 185, "900 K": 135}}, "undoped_conductivity_over_relaxation_time_1e18_per_ohm_m_s": {"600 K": 1.8e-05, "900 K": 0.0023}, "undoped_conductivity_over_relaxation_time_by_axis_1e18_per_ohm_m_s": {"a": {"600 K": 1.8e-05, "900 K": 0.0023}, "b": {"600 K": 1.7e-05, "900 K": 0.0022}, "c": {"600 K": 1.8e-05, "900 K": 0.0023}}, "undoped_carriers_of_each_sign_per_cm3": {"600 K": 280000000000000.0, "900 K": 3.9e+16}, "fermi_level_above_the_conduction_band_bottom_eV": {"300 K": [-0.12, -0.06, 0.01, 0.13], "600 K": [-0.3, -0.18, -0.05, 0.12], "900 K": [-0.49, -0.31, -0.13, 0.1]}, "conductivity_mass_in_electron_masses": {"300 K": [0.99, 0.99, 1.0, 1.1], "600 K": [1.1, 1.1, 1.1, 1.2], "900 K": [1.1, 1.1, 1.1, 1.2]}, "seebeck_mass_in_electron_masses": {"300 K": [2.8, 2.8, 2.8, 2.1], "600 K": [2.4, 2.4, 2.3, 1.9], "900 K": [2.1, 2.1, 2.0, 1.8]}, "highest_power_factor_over_relaxation_time_1e10_W_per_m_K2_s": {"300 K": 18, "600 K": 34, "900 K": 46}, "doping_at_that_power_factor_per_cm3": {"300 K": 2e+20, "600 K": 4e+20, "900 K": 6e+20}, "seebeck_coefficient_at_that_power_factor_microvolt_per_K": {"300 K": -163, "600 K": -171, "900 K": -175}, "gap_of_these_bands_eV": 1.34}, "structure": {"cell": {"a": 5.092, "b": 12.537, "c": 5.879}, "sites": [["Sr", "4d", 0.1987, 0.0036, 0.25], ["Nb", "4c", 0.3454, 0.25, 0], ["Nb", "4d", 0.1572, 0.7472, 0.25], ["O", "4d", 0.4876, 0.6461, 0.25], ["O", "4d", 0.4886, 0.8507, 0.25], ["O", "8e", 0.0093, 0.1445, 0.5044]], "relaxed_in": "r²SCAN", "starting_structure": "a calculated one from the Materials Project"}, "ground_state": {"method": "r²SCAN", "program": "dft", "energy_above_hull_meV_per_atom": 0, "magnetic_order": "none"}, "notes_on_the_results": {"notes": ["The bands have a gap of 1.34 eV, against a gap of 1.34 eV without spin–orbit coupling.", "The sums count the calculated bands' states within 1.2 eV of the band edges, with BoltzTraP2's limit on the Fermi function's argument (fd._FD_XMAX) set to 60. For the second set, our script finds the mean squared velocity at each energy in bins of 0.005 meV, on up to eight randomly shifted k-meshes.", "BoltzTraP2 interpolated the bands from 1,000 k-points that symmetry leaves distinct, and misses further points near the edges by about 1 meV. The crystal's lattice planes lie up to 12.5 Å apart, so each k-point near a band edge was put on a line of 16 across the zone, at right angles to those planes. As a check, the sums were repeated with lines of half as many, and with a Fourier series that is smoother from one line to the next, each time with other random shifts. That changes the given tables of Seebeck coefficients and conductivities by 3% or less, with a coefficient's size taken as at least 86 μV/K and at most 500. Any that it changes by over 5%, or doesn't give, is null, as is an axis's coefficient wherever its conductivity is. So is any mass or power factor that rests on one, or itself changes by over 10%, or whose best doping isn't settled.", "At 900 K and light doping, the undoped crystal's own electrons and holes shrink the second set's values. Those values then hang on the gap.", "The undoped values hang on the gap, and the coefficient above all on the assumption that electrons and holes have the same relaxation time. At 600 and 900 K they hold only for a perfect crystal, since a real one's defects can outnumber so few carriers. At 300 K so few carriers cross the gap that they aren't given."]}, "run_times": {"this_property": ["r²SCAN+SOC single point with band energies, 3 runs (28 atoms, 24 k-points): from 44 s (bands at 33 k-points) to 2.3 min (bands at 146 k-points) on 16 vCPUs (AMD EPYC), summing to 4.8 min.", "r²SCAN+SOC single point with band energies, 5 runs (28 atoms, 24 k-points): from 4.6 min (bands at 151 k-points) to 5.7 min (bands at 152 k-points) on 16 vCPUs (Intel Xeon), summing to 26 min.", "BoltzTraP2, band interpolation and Boltzmann transport, 3 runs (28 atoms, 19 bands): from 24 s (530 irreducible k-points) to 35 s (1,000 irreducible k-points) on 4 vCPUs (AMD EPYC), summing to 90 s.", "Together these used 8.3 vCPU-hours."]}}